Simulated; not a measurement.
{"formula": "SrCaIrGa", "space_group": "R3m", "property": "Mössbauer parameters", "of": {"nucleus": "193Ir"}, "method": {"name": "r²SCAN+rVV10", "program": "dft", "known_error": "These runs use's own PAW data, which differ from the ground state's."}, "notes": ["Spin–orbit coupling is left out, which can move the gradients at and beside Ir. In our tests it moved some heavy elements' by next to nothing, and Bi's in Bi₂Se₃ by over half."], "structure": {"cell": {"a": 4.262, "c": 23.01}, "sites": [["Sr", "3a", 0, 0, 0], ["Ca", "3a", 0, 0, 0.1719], ["Ir", "3a", 0, 0, 0.4244], ["Ga", "3a", 0, 0, 0.7586]], "relaxed_in": "r²SCAN+rVV10", "starting_structure": "a calculated one from the Alexandria database"}, "values": {"sites": {"Ir": {"isomer_shift_mm_per_s": 1.34, "quadrupole_splitting_mm_per_s": 2.22, "Vzz_1e21_V_per_m2": 14.4, "asymmetry": 0, "Vzz_axis": "along c"}}}, "ground_state": {"method": "r²SCAN+rVV10", "program": "dft", "energy_above_hull_meV_per_atom": 43, "magnetic_order": "none"}, "notes_on_the_results": {"notes": ["The parameters are for atoms at rest. Velocities are for the γ ray of 73 keV. The splitting has the sign of eQVzz, for the ground level's tabulated quadrupole moment Q of +751 mb (Stone, IAEA, INDC(NDS)-0833, 2021).", "By Löwdin's projections in the DFT code, Ir's d orbitals hold 8.25 electrons, and dxy + dx²−y² − (dxz + dyz)/2 − dz² is −0.15, with z along the axis of Vzz. These counts move charge from anions to cations, so they compare only between sites with like neighbours, and to about 0.03 electron. A positive imbalance makes Vzz more positive, but uneven p orbitals, which aren't counted, often outweigh it.", "The isomer shift is against Ir metal, from the density at the nucleus by a straight line that is fitted to the measured shifts of 7 sites. So few sites make the known error itself unsure, and five of them are complex ions, which we calculated in salts of our own choice."]}, "run_times": {"this_property": ["r²SCAN+rVV10 single point with electric field gradients (4 atoms, 8,788 k-points): 5.0 min on 4 vCPUs (Intel Xeon).", "r²SCAN+rVV10 single point with electric field gradients on a coarser k-mesh as a check (4 atoms, 4,000 k-points): 96 s on 4 vCPUs (Intel Xeon).", "r²SCAN+rVV10 single point (4 atoms, 2,048 k-points): 35 s on 4 vCPUs (AMD EPYC).", "Together these used 29 vCPU-minutes."]}}